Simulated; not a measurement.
{"formula": "BaAg2GeSeS3", "space_group": "P1", "property": "dielectric response", "method": {"name": "r²SCAN perturbation theory for the field, and r²SCAN+rVV10 finite displacements for the vibrations, at 0 K", "program": "dft", "known_error": "In our tests against measurements, in r²SCAN, electronic permittivities over 5, in transition metals' compounds, were typically 16% too high (12 crystals), and static ones under 20 in those compounds were 13% off (10, mostly measured at room temperature)."}, "notes": ["In our tests on crystals that have gaps under 1.5 eV and no Pb or Bi, the electronic permittivity was up to 40% off.", "The indices and the reflectance, at normal incidence, hold well below the gap and above the vibrations, and the polarisability is by Clausius and Mossotti's relation. A single permittivity is a mean over directions, and the single index and the reflectance follow from the mean electronic permittivity. The principal indices are listed lowest first, and the birefringence is their spread.", "Tensors have x along a and y in the plane of a and b, and a Born tensor is that of the atom at its site's listed position, with a row for each direction of the field. An element's sites are numbered in the structure's order.", "The listed frequencies are harmonic, at Γ and transverse, with each degenerate set given once. Stability away from Γ wasn't calculated.", "The static permittivity is for a cell that keeps its shape, so it leaves out any part from a piezoelectric strain.", "The remaining notes are on the crystal's structure and ground state.", "r²SCAN+rVV10 puts Cu's and Ag's filled d levels too high, so such a compound's gap is typically 0.6 to 1.1 eV too narrow, and can close."], "caution": "Some of these results are doubtful; see the notes after them.", "structure": {"cell": {"a": 6.277, "b": 6.322, "c": 6.339, "alpha": 112.53, "beta": 114.52, "gamma": 100.87}, "sites": [["Ag", "1a", 0, 0, 0], ["Ag", "1a", 0.4023, 0.3737, 0.0019], ["Ba", "1a", 0.2057, 0.6828, 0.5144], ["Ge", "1a", 0.6871, 0.1674, 0.4903], ["Se", "1a", 0.0421, 0.5291, 0.8887], ["S", "1a", 0.3405, 0.1977, 0.4896], ["S", "1a", 0.669, 0.1493, 0.1257], ["S", "1a", 0.7282, 0.8301, 0.5014]], "relaxed_in": "r²SCAN+rVV10", "starting_structure": "a calculated one from the Open Quantum Materials Database"}, "values": {"static_permittivity": 11.6, "electronic_permittivity": 6.29, "ionic_permittivity": 5.29, "refractive_index": 2.51, "principal_refractive_indices": [2.388, 2.533, 2.6], "birefringence": 0.212, "reflectance_below_the_gap": 0.185, "electronic_polarisability_Å3_per_formula_unit": 29.3, "static_permittivity_tensor": [[10.9, -1.0, -0.9], [-1.0, 11.2, 1.3], [-0.9, 1.3, 12.7]], "electronic_permittivity_tensor": [[6.13, -0.42, 0.16], [-0.42, 6.11, -0.07], [0.16, -0.07, 6.63]], "born_charges_e": [{"site": "Ag1", "mean": 1.09, "tensor": [[1.06, -0.37, 0.03], [-0.33, 1.07, -0.05], [-0.04, -0.02, 1.13]]}, {"site": "Ag2", "mean": 1.01, "tensor": [[0.91, -0.24, -0.08], [-0.28, 0.74, 0.09], [0, -0.02, 1.39]]}, {"site": "Ba", "mean": 2.8, "tensor": [[2.81, 0.14, -0.23], [0.15, 2.88, 0.14], [-0.21, 0.14, 2.72]]}, {"site": "Ge", "mean": 2.83, "tensor": [[2.8, 0.18, 0.21], [0.14, 2.85, -0.15], [0.22, -0.16, 2.82]]}, {"site": "Se", "mean": -1.78, "tensor": [[-1.37, -0.14, -0.15], [-0.04, -1.72, -0.05], [-0.02, -0.16, -2.26]]}, {"site": "S1", "mean": -2.01, "tensor": [[-2.53, 0.23, 0.21], [0.23, -1.83, 0.04], [-0.04, 0.12, -1.66]]}, {"site": "S2", "mean": -1.94, "tensor": [[-1.77, -0.16, 0.14], [-0.23, -1.53, 0.27], [0.26, 0.18, -2.53]]}, {"site": "S3", "mean": -2.0, "tensor": [[-1.92, 0.37, -0.13], [0.36, -2.47, -0.27], [-0.17, -0.08, -1.62]]}], "infrared_active_frequencies_cm-1": [43, 46, 51, 53, 60, 78, 97, 111, 128, 143, 163, 165, 176, 202, 220, 248, 262, 264, 364, 380, 387], "permittivity_that_each_adds": [0.16, 0.07, 0.2, 0.26, 0.23, 1.31, 0.22, 0.59, 0.35, 0.1, 0.09, 0.17, 0.06, 0.31, 0.09, 0.33, 0.17, 0.1, 0.08, 0.18, 0.2], "other_optical_frequencies_cm-1": [], "highest_polar_longitudinal_frequency_cm-1": 407}, "ground_state": {"method": "r²SCAN+rVV10", "program": "dft", "energy_above_hull_meV_per_atom": 2, "magnetic_order": "none"}, "notes_on_the_results": {"notes": ["The least direct gap is only 0.91 eV in r²SCAN+rVV10, whose gaps are usually too narrow, so the electronic permittivity and the figures that grow with it may be too large. In our tests r²SCAN's ε∞ was 7% above measurement in GaAs, but 29% in Cu₂O, whose band edge has d states.", "Of the 5.29 that the ions add to the mean permittivity, 1.31 comes from the vibration at 78 cm⁻¹ (kinetic energy 57% Ag, 15% Ba, 12% Se and 10% S) and 0.59 from that at 111 cm⁻¹ (40% Ba, 30% Ge and 22% S). The lowest vibration that adds 0.1 or more is at 43 cm⁻¹ (48% Ag, 34% Ba and 12% Se), and adds 0.16. The polar vibrations' mean frequency, weighted by what each adds and taken over inverse squares, is 87 cm⁻¹.", "The lowest optical vibration's kinetic energy is 48% Ag, 34% Ba and 12% Se, and the highest one's 70% S and 30% Ge."]}, "run_times": {"this_property": ["r²SCAN+rVV10 finite-difference Γ-point phonons with their ground state (8 atoms, 5×5×5 k-mesh): 2.4 min on 16 vCPUs (AMD EPYC).", "r²SCAN DFPT permittivity and Born charges with their ground state (8 atoms, 5×5×5 k-mesh, further k-points of its own for the field's response): 56 s on 16 vCPUs (AMD EPYC).", "Together these used 53 vCPU-minutes."]}}